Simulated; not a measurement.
{"formula": "CuGaSe2", "space_group": "I-42d", "property": "a first look at the mean thermal expansion and, from orthorhombic up, each axis's", "method": {"name": "quasi-harmonic phonons in a learned potential, starting from the crystal as relaxed in r²SCAN", "program": "the learned potential PET-OMat", "settings": {"potential": "PET-OMat"}, "run_in": "PET-OMat", "by_quantity": ["bulk modulus: PET-OMat, Reuss's bound at 300 K, on a structure that the potential relaxed and DFT didn't", "Grüneisen parameter: PET-OMat, quasi-harmonic to first order, on a structure that the potential relaxed and DFT didn't, at 300 K", "heat capacity: PET-OMat, quasi-harmonic to first order, at constant pressure, on a structure that the potential relaxed and DFT didn't, at 300 K", "linear thermal expansion: PET-OMat, quasi-harmonic to first order, on a structure that the potential relaxed and DFT didn't, at 300 K; a mean over directions", "mean linear thermal expansion: PET-OMat, quasi-harmonic to first order, on a structure that the potential relaxed and DFT didn't; a mean over directions"], "in_general": "The potential, not DFT, relaxes the crystal, whose phonons are calculated with it pulled and pushed. Grüneisen's relation gives the expansion, at the volume of 0 K. A potential's phonons can change erratically with strain. Which axis expands most is often wrong. The potential gives the forces and stresses. Our own scripts relax the crystal and take its compliance and force constants by finite differences, phonopy interpolates those, and the scripts sum over the modes.", "caveats": ["This first-order formula was chosen here over the full quasi-harmonic one because it matched measured expansions better, and this crystal may have been among those compared."]}, "caution": "Some of these results are doubtful; see the notes after them.", "values": {"mean_linear_thermal_expansion_at_300_K_by_a_learned_potential_in_10⁻⁶/K": 10.5, "mean_linear_thermal_expansion_from_300_to_1000_K_by_a_learned_potential_in_10⁻⁶/K": 11.1, "mean_Grüneisen_parameter_at_300_K_by_a_learned_potential": 1.07, "thermal_pressure_coefficient_at_300_K_by_a_learned_potential_in_MPa/K": 1.86, "Reuss_bulk_modulus_at_300_K_by_a_learned_potential_in_GPa": "57.0 (and 60.4 at 0 K without vibrations)", "heat_capacity_at_constant_pressure_at_300_K_by_a_learned_potential_in_J/(K·mol_of_atoms)": 24.0, "thermal_expansion_along_a_at_300_K_by_a_learned_potential_in_10⁻⁶/K": 7.5, "thermal_expansion_along_b_at_300_K_by_a_learned_potential_in_10⁻⁶/K": 7.5, "thermal_expansion_along_c_at_300_K_by_a_learned_potential_in_10⁻⁶/K": 16.6}, "structure": {"cell": {"a": 5.608, "c": 11.097}, "sites": [["Cu", "4a", 0, 0, 0], ["Ga", "4b", 0, 0, 0.5], ["Se", "8d", 0.2464, 0.25, 0.125]], "relaxed_in": "r²SCAN", "starting_structure": "a measured one from the Crystallography Open Database"}, "notes_on_the_results": {"notes": ["Thermal expansion, quasi-harmonic to first order, in the learned potential PET-OMat, which learned PBE. The potential itself relaxed the crystal, to 22.62 Å³ per atom, and every value here is for that structure, which DFT didn't relax. The phonons are on a dense mesh, with the crystal pulled and pushed a little. The axes are those of its cell in I-42d, with a = 5.68 and c = 11.23 Å. The values along them are very unsure: the length of our pulls alone can part two equivalent directions by 10 × 10⁻⁶/K, as it did when hcp Zr was treated as orthorhombic. It leaves out electrons, spins, defects, melting and other changes of phase, and any anharmonicity beyond the modes' shift with strain.", "At 300 K the mean linear coefficient is 10.5 × 10⁻⁶/K: 7.5 across c and 16.6 along c. The mean coefficient is 6.0 at 100 K, 9.6 at 200 K, 10.9 at 400 K, 11.0 at 500 K, 11.2 at 700 K and 11.2 at 1000 K, and averages 11.1 from 300 to 1000 K. The modes and the stiffness are kept as at 0 K, so a real crystal's coefficient usually rises further when hot.", "At 300 K the coefficient is the mean Grüneisen parameter, 1.07, times the heat capacity, 1.74 J/(K cm³), over three times the bulk modulus, 58.9 GPa by Reuss's bound, all at the volume that zero-point motion gives at 0 K. The first two multiply to the thermal pressure coefficient, by which the pressure rises at fixed volume: 1.86 MPa/K.", "The lowest third of the modes, at 64 cm⁻¹ on average and with 41% of their kinetic energy on Se, have a Grüneisen parameter of −0.38, and add −1.3 × 10⁻⁶/K to the mean coefficient. For the middle third (154 cm⁻¹, 54% on Se) those are 1.91 and 6.3, and for the highest (217 cm⁻¹, 55% on Se) 1.76 and 5.5.", "If the cell were held, the thermal pressure would grow by 1.76 across c and 2.05 along c, in MPa/K. The compliances that turn that into strain, at the volume of 0 K, are S₁₁ + S₁₂ = 13.5, S₁₃ = −7.96 and S₃₃ = 21.7 per TPa.", "Zero-point motion changes the static crystal's volume by +0.48%, and warming to 300 K by a further +0.61%. That takes the bulk modulus from the static crystal's 60.4 GPa to 57.0. The heat capacity at 300 K is 23.8 J/(K·mol of atoms) at constant volume, and 24.0 at constant pressure."], "on_the_method": {"caveats": ["The phonons are on a dense mesh, with the crystal pulled and pushed a little. The axes are those of its cell in I-42d, with a = 5.68 and c = 11.23 Å. The values along them are very unsure: the length of our pulls alone can part two equivalent directions by 10 × 10⁻⁶/K, as it did when hcp Zr was treated as orthorhombic. It leaves out electrons, spins, defects, melting and other changes of phase, and any anharmonicity beyond the modes' shift with strain."]}}, "run_times": {"this_calculation": ["The learned potential PET-OMat, relaxation (8 atoms): 11 s on 4 vCPUs (AMD EPYC).", "The learned potential PET-OMat, relaxation, and quasi-harmonic phonons in supercells (8-atom unit cell): 2.0 min on 4 vCPUs (AMD EPYC).", "Together these used 8.8 vCPU-minutes."]}}